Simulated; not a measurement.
{"formula": "TaMoB2", "space_group": "Amm2", "property": "plasma frequency and Fermi velocity", "method": {"name": "r²SCAN", "program": "The DFT code and BoltzTraP2 26.3.1", "known_error": "In our tests on 28 metals, its plasma frequencies missed the measured ones by 13% in the median and were mostly too high, most of all in the magnets Fe and FeSn, at 1.7 and 2.6 times the measured."}, "notes": ["BoltzTraP2 interpolated the bands from 713 irreducible k-points. The sums over the Fermi surface are at 300 K, without spin–orbit coupling. The plasma frequency is Drude's, unscreened. All electrons are taken to have one mean free path λ, which isn't calculated. Correlations that make electrons heavier are left out."], "values": {"plasma_frequency_eV": 5.99, "rms_fermi_velocity_1e5_m_per_s": 6.27, "resistivity_times_mean_free_path_1e-16_ohm_m2": 9.39, "lowest_plasma_frequency_eV": 5.24, "highest_plasma_frequency_eV": 6.39, "resistivity_times_mean_free_path_along_best_axis_1e-16_ohm_m2": 8.31, "resistivity_times_mean_free_path_along_worst_axis_1e-16_ohm_m2": 12.2}, "structure": {"cell": {"a": 3.117, "b": 3.225, "c": 8.557}, "sites": [["Ta", "2a", 0, 0, 0], ["Mo", "2b", 0.5, 0, 0.2908], ["B", "2a", 0, 0, 0.7064], ["B", "2b", 0.5, 0, 0.587]], "relaxed_in": "r²SCAN", "starting_structure": "a calculated one from the Materials Project"}, "ground_state": {"method": "r²SCAN", "program": "dft", "energy_above_hull_meV_per_atom": 0, "magnetic_order": "none"}, "notes_on_the_results": {"notes": ["The plasma frequency is 6.39 eV along c, 6.27 along a and 5.24 along b, with a root mean square of 5.99. On their own k-mesh, these sums have 0.38 states per eV and atom at the Fermi level.", "The resistivity times λ is 8.31 × 10⁻¹⁶ Ω m² along a, 8.52 along c and 12.2 along b, with a harmonic mean of 9.39."]}, "run_times": {"this_property": ["r²SCAN single point with band energies, 3 runs (4 atoms, 972 k-points): from 13 s (bands at 320 k-points) to 18 s (bands at 713 k-points) on 4 vCPUs (AMD EPYC), summing to 45 s.", "BoltzTraP2, band interpolation and Boltzmann transport, 2 runs (4 atoms, 4 bands): 9 s (288 irreducible k-points) and 10 s (713 irreducible k-points) on 4 vCPUs (AMD EPYC).", "Together these used 4.3 vCPU-minutes."]}}